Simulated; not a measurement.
{"formula": "ZrWMo", "space_group": "Imma", "property": "optical response and colour of a metal", "method": {"name": "r²SCAN", "program": "dft", "known_error": "In our tests on 21 metals, its reflectance near 633 nm missed the measured one by 4 percentage points in the median, but by 19 to 28 in copper, TiN and AuAl₂, and in an earlier test by 38 in VN."}, "notes": ["The spectrum is that of independent particles, without local fields or spin–orbit coupling. The free electrons' damping isn't calculated, but taken as 0.1 eV. The transitions between bands are smeared by 0.1 eV, and their lifetimes, which would smooth peaks and dips, are left out.", "A reflectance is a flat surface's at normal incidence, and the colour is that of its mirror reflection in daylight. They and ε are means over polarisations. The film is free-standing and has that mean ε, and the sunlight is AM1.5G. The sphere is far smaller than the wavelength, and a value for a range is a mean over photon energy.", "The lowest plasmon is taken as the first energy at which ε₁ rises through zero with an ε₂ under 2, or under 5 if that zero is sharp. The strongest peak of energy loss can lie far higher. Over 8 eV ε₁ often grazes zero, so the plasmon can be many eV wide, and another zero could have counted. Its energy hasn't been tested against measurement."], "structure": {"cell": {"a": 5.362, "b": 5.405, "c": 7.611}, "sites": [["Zr", "4e", 0, 0.25, 0.625], ["W", "4a", 0, 0, 0], ["Mo", "4c", 0.25, 0.25, 0.25]], "relaxed_in": "r²SCAN", "starting_structure": "a calculated one from the Materials Project"}, "values": {"unscreened_plasma_energy_of_free_electrons_eV": 4.86, "least_unscreened_plasma_energy_over_polarisations_eV": 4.78, "polarisation_of_plasmon_and_onset": "none, as they are those of the mean ε", "lowest_plasmon_eV": 19.96, "interband_onset_eV": null, "reflectance_percent": {"450 nm": 60, "550 nm": 62, "633 nm": 61, "650 nm": 62}, "permittivity_at_633_nm": {"ε1": 3.9, "ε2": 37}, "interband_ε2": {"0.5 eV": 28, "0.75 eV": 27, "1 eV": 31, "1.25 eV": 40, "1.5 eV": 40, "2 eV": 36, "3 eV": 22, "5 eV": 11}, "colour_CIELAB": {"L*": 83, "a*": -2, "b*": 2, "C*": 3}, "sunlight_absorbed_by_an_opaque_piece_percent": 39, "daylight_through_a_10_nm_film_percent": 11, "width_of_hyperbolic_range_eV": 0.0, "absorption_of_a_small_sphere_in_water_um2_per_um3": {"400 to 700 nm": 9.2, "700 to 1350 nm": 3.0}, "mean_interband_ε2_from_800_to_2500_nm": 33}, "ground_state": {"method": "r²SCAN", "program": "dft", "energy_above_hull_meV_per_atom": 4, "magnetic_order": "none"}, "notes_on_the_results": {"notes": ["The free electrons' plasma energy is 4.86 eV (4.9 along a, 4.8 along b and 4.8 along c). The mean ε₁ first rises through zero at 0.75 eV, but with an ε₂ of 33 that is too damped to count as a plasmon. The lowest zero that is sharp, or has little loss, is the plasmon at 19.96 eV.", "Up to 8 eV, the mean ε₂ of the transitions between bands has local peaks of 41 at 1.7 eV and 15 at 5.4 eV. It is already over 1 at 0.3 eV, the lowest energy that is looked at, so no onset is given. A clear window, in which it stays under 1 just above the plasmon, is looked for only where the plasmon lies under 5 eV.", "At 633 nm, depending on the polarisation, it reflects 62% along a, 60% along b and 62% along c, a contrast of 2 points.", "Between 0.5 and 5 eV, a small sphere of it in water absorbs with its most prominent peak at 4.88 eV, where its cross-section for each volume is 46 μm² per μm³ and ε is −2.1 + 10i for the polarisation that absorbs most. The sphere's plasmon needs ε₁ near −3.5 and a small ε₂.", "From 4.96 eV to 5.12 eV, ε₁ is negative for one polarisation and positive for another, and that is the widest of several such stretches. But to count as hyperbolic it has to be larger in size than ε₂ in both, and no such range is 0.05 eV wide. Within that stretch it comes nearest at 5.06 eV, where ε is −0.55 + 10i along a, 0.57 + 13i along b and 0.11 + 12i along c."]}, "run_times": {"this_property": ["r²SCAN single point with independent-particle optics (6 atoms, 8×8×8 k-mesh, 105 bands, k·p interpolation between the k-points): 78 s on 4 vCPUs (AMD EPYC)."]}}